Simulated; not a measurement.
{"formula": "CaFe4Sn6", "space_group": "Fmm2", "property": "relaxed structure and formation energy", "method": {"name": "r²SCAN", "program": "dft", "known_error": "On magnetic metals in our tests, it missed measured formation enthalpies by 0.08 eV per atom and volumes by 2% on average. Its competing phases and elements may have used any of our builds. Put on one zero, their energies agreed within 0.13 meV per atom in nine of ten, but about one magnetic run in fifty ended in another state."}, "notes": ["A learned potential took the relaxation's first steps, and DFT finished it. No distortion of lower symmetry was looked for, except any that an order of spins or orbitals brings, so the crystal may be unstable against one.", "The values with spin–orbit coupling rest on a further run, with no atom moved and the spins started along c. All the others leave it out.", "The hull is built from a list of measured and predicted phases of these elements, in the same method. Most of those were relaxed by a learned potential and then loosely by DFT, which in a few left the potential's cell as it was.", "In our tests the cohesive energies of 22 transition metals missed by 0.4 eV per atom on average, and a compound carries its elements' errors in proportion.", "The states at the Fermi level are averaged over about 0.1 eV.", "A label such as Fe1 counts that element's sites, in the structure's order.", "Our list of phases has no other structure of this formula, so none was compared.", "r²SCAN puts the magnetic metals Cr, Fe and Co too low in energy beside many of their compounds, so one that has been made can seem unstable, most of all where that element is among its competing phases. In our tests, the formation energies of CoSb, Co₂P, Zr₂Co, HfCo₂, FeGe, FeSi and Cr₃Si lay about 0.1 to 0.2 eV per atom above measured ones, but those of Pt's alloys with Cr or Fe (CrPt₃, FePt, FePt₃ and Fe₃Pt) lay about as far below. r²SCAN puts grey tin, the reference for Sn, about 0.1 eV per atom too far below white tin, the metal (against the real difference in Mehl et al., arXiv:2010.07168). So a metal's formation energy can be about 0.1 eV too high for each Sn atom, as our fit to measured intermetallics also finds, with a wide scatter. That changes its energy above the hull only where elemental Sn is a competing phase.", "r²SCAN can give a metal moments that are too large, or that the real one lacks, and can choose the wrong order."], "caution": "Some of these results are doubtful; see the notes after them.", "values": {"formation_energy_eV_per_atom": 0.006, "energy_above_hull_meV_per_atom": 156, "cohesive_energy_eV_per_atom": 3.66, "band_gap_eV": 0.0, "states_at_fermi_level_per_eV_per_atom": 0.51, "unenhanced_sommerfeld_coefficient_mJ_per_K2_per_mol_of_atoms": 1.21, "density_g_per_cm3": 7.21, "volume_Å3_per_atom": 20.42, "magnetic_order": "antiferromagnetic", "kind_of_order_is_decided_in_this_method": false, "net_moment_μB_per_formula_unit": 0.0, "formation_energy_with_spin_orbit_eV_per_atom": 0.008, "band_gap_with_spin_orbit_eV": 0.0, "states_at_fermi_level_with_spin_orbit_per_eV_per_atom": 0.52, "dimensions_of_bonding": 3, "is_polar": true, "nearest_neighbours_Å": {"Fe–Fe": 2.47, "Fe–Sn": 2.57, "Ca–Sn": 3.28}, "neighbours": {"Ca": "12 Sn at 3.28 to 3.69 Å and 4 Fe (2 at 3.44 and 2 at 3.45 Å)", "Fe1": "2 Fe at 2.47 Å, 6 Sn at 2.57 to 2.72 Å and 1 Ca at 3.45 Å [1 more Fe at 3.05 Å]", "Fe2": "3 Fe (2 at 2.47 and 1 at 2.82 Å), 6 Sn (1 at 2.61, 4 at 2.74 and 1 at 2.75 Å) and 1 Ca at 3.44 Å", "Sn1": "4 Fe (2 at 2.63 and 2 at 2.74 Å), 4 Sn (2 at 3.19 and 2 at 3.26 Å) and 2 Ca at 3.43 Å", "Sn2": "4 Fe (1 at 2.57, 1 at 2.72 and 2 at 2.74 Å), 4 Sn (2 at 3.19 and 2 at 3.54 Å) and 2 Ca at 3.28 and 3.69 Å [4 more Sn at 3.65 to 3.67 Å]", "Sn3": "4 Fe (1 at 2.61, 2 at 2.70 and 1 at 2.75 Å), 5 Sn (2 at 3.26, 1 at 3.46 and 2 at 3.54 Å) and 2 Ca at 3.33 and 3.60 Å"}, "lowest_mixture_of_other_formulas": [{"formula": "Fe", "share_of_atoms": 0.364}, {"formula": "Sn", "share_of_atoms": 0.364}, {"formula": "CaSn2", "space_group": "R-3m", "share_of_atoms": 0.273, "formation_energy_eV_per_atom": -0.548, "structure_is_by_analogy": true}], "energy_above_that_mixture_meV_per_atom": 156}, "structure": {"cell": {"a": 9.508, "b": 9.858, "c": 9.585}, "sites": [["Ca", "4a", 0, 0, 0], ["Fe", "8c", 0, 0.1545, 0.4429], ["Fe", "8d", 0.1482, 0, 0.5821], ["Sn", "8b", 0.25, 0.25, 0.0093], ["Sn", "8c", 0, 0.1954, 0.7233], ["Sn", "8d", 0.1821, 0, 0.2967]], "relaxed_in": "r²SCAN", "before_relaxation": {"source": "a calculated one from the Alexandria database", "space_group": "Cm", "cell": {"a": 9.519, "b": 9.586, "c": 6.682, "beta": 134.29}, "sites": [["Ca", "2a", 0, 0, 0], ["Fe", "2a", 0.261, 0, 0.8343], ["Fe", "2a", 0.5758, 0, 0.8524], ["Fe", "4b", 0.0757, 0.3428, 0.1424], ["Sn", "2a", 0.5292, 0, 0.4194], ["Sn", "2a", 0.8935, 0, 0.4198], ["Sn", "4b", 0.2523, 0.2467, 0.9994], ["Sn", "4b", 0.2855, 0.1858, 0.5706]]}}, "notes_on_the_results": {"notes": ["The crystal's relaxation began in space group Cm with 11 atoms in the primitive cell, and ended within 0.03 Å of the higher symmetry of space group Fmm2.", "The formation energy is relative to fcc Ca, ferromagnetic bcc Fe and grey Sn.", "The magnetic order is undecided, since the lowest states are too close to rank with confidence.", "Against the structure on which the magnetic orders were first compared, the lowest one's relaxation strains the crystal by up to 2.8% and shifts atoms by up to 0.08 Å."]}, "run_times": {"relaxation_and_ground_state": ["The learned potential PET-OMat, first guess at the structure, which DFT may not use (11 atoms): 8 s on 4 vCPUs (AMD EPYC).", "r²SCAN single point, 2 runs (11 atoms): 15 s (150 k-points, light settings) and 16 s (48 k-points, spin-polarised) on 4 vCPUs (AMD EPYC).", "r²SCAN single point, 17 runs (spin-polarised): from 14 s (22 atoms, 72 k-points, light settings) to 98 s (22 atoms, 192 k-points) on 16 vCPUs, summing to 9.1 min.", "r²SCAN relaxation, 15 runs: from 25 s (11 atoms, 192 k-points, 3 steps) to 7.2 min (22 atoms, 90 k-points, spin-polarised, 8 steps) on 16 vCPUs, summing to 40 min.", "r²SCAN single point with band energies (22 atoms, 192 k-points, bands at 186 k-points, spin-polarised): 5.2 min on 16 vCPUs (Intel Xeon).", "r²SCAN single point with density of states (22 atoms, 54 k-points, 432-point k-mesh for the density of states, spin-polarised): 2.4 min on 16 vCPUs (Intel Xeon).", "r²SCAN+SOC single point with density of states (22 atoms, 54 k-points, 432-point k-mesh for the density of states): 7.5 min on 16 vCPUs (Intel Xeon).", "Together these used 17 vCPU-hours."]}}